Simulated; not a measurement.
{"formula": "Na2NpO4", "space_group": "Pbam", "property": "magnetic ordering temperature, exchange couplings and magnons", "method": {"name": "r²SCAN+U (U = 1 eV on Np) fit to collinear orders' energies, with a classical Monte Carlo", "program": "The DFT code and UppASD 6.0.2", "known_error": "Our tests had too few crystals with such spins to give its error."}, "notes": ["The couplings are from the energies of collinear orders, with the relaxed crystal held. 13 runs were made, in cells of up to 28 atoms. The k-meshes have 24 to 48 points.", "The Curie–Weiss temperature is much rougher than an ordering temperature, and can have the wrong sign where couplings compete.", "With the same couplings, quantum spins S would have mean-field and Curie–Weiss temperatures (S + 1)/S times as large as these classical ones.", "With a U the couplings and magnons may still be too strong. Classical spins order too low, which can hide that in the temperature.", "The remaining notes are on the crystal's structure and ground state.", "The ground state's moments on neptunium are the spins alone, without the orbital moments that spin–orbit coupling brings. The real moments on neptunium, and their order, may be quite different, or they may vanish.", "With spin–orbit coupling a gap in r²SCAN+U is usually too narrow, so it needn't be nearer the real one than the gap without.", "r²SCAN+U can choose the wrong magnetic order, or give one to a crystal that really has none."], "caution": "Some of these results are doubtful; see the notes after them.", "structure": {"cell": {"a": 5.697, "b": 9.621, "c": 3.476}, "sites": [["Na", "4g", 0.062, 0.3172, 0], ["Np", "2b", 0, 0, 0.5], ["O", "4g", 0.2126, 0.0541, 0], ["O", "4h", 0.1393, 0.8217, 0.5]], "relaxed_in": "r²SCAN+U (U = 1 eV on Np)", "starting_structure": "a calculated one from the Open Quantum Materials Database"}, "values": {"neel_temperature_K": null}, "ground_state": {"method": "r²SCAN+U", "program": "dft", "energy_above_hull_meV_per_atom": 0, "magnetic_order": "antiferromagnetic"}, "notes_on_the_results": {"notes": ["Because of the f moments of Np, none of the figures below is given as a value.", "They are fitted to E = −Σ J e·e over pairs of unit vectors, so a positive J favours parallel spins. There are 5 couplings, out to 6.7 Å, which take in those of longer bonds. The model lacks a coupling between spins two steps apart along a row of neighbours, at 7.0 Å, which no order in a merely doubled cell can show. The fit misses the energies by 0.00 meV per spin, where those energies span 5.2 meV per spin. The spins are Np 1.0 μB, by the orders' net moments. Spin–orbit coupling is left out, and the functional describes the f moments of Np badly, so what follows may be far from the truth.", "The chief couplings in meV, each with the first atom's number of such neighbours and how their spins lie: Np–Np −2.33 (2 at 3.48 Å, opposed), +0.15 (4 at 5.59 Å, parallel), −0.02 (2 at 5.70 Å, parallel), −0.04 (8 at 6.58 Å, opposed), +0.01 (4 at 6.67 Å, opposed).", "All of one atom's couplings add up to: Np +5.52 meV. In such a sum each counts as positive where it favours this order. In the model, parallel spins lie 4.9 meV per spin above this order, with the structure held.", "In the model this order is stable against every small turn, so no spiral, canting or other order lies lower. But the coupling that the model lacks, two steps along a row, can turn such an order into a spiral, and usually lowers the ordering temperature. So a spiral isn't ruled out for the crystal.", "In a classical Monte Carlo (UppASD) it orders at 10 K, against 21 K in mean field. The Curie–Weiss temperature is −17 K for these classical spins.", "Magnons, by UppASD's linear spin-wave theory without anisotropy: their band is 12 meV wide, and long waves travel at 5.2 km/s in the fastest direction and 1.5 in the slowest."]}, "run_times": {"this_property": ["r²SCAN+U single point, 11 runs (spin-polarised): from 24 s to 1.9 min (both of those: 28 atoms, 24 k-points) on 4 vCPUs, summing to 16 min.", "r²SCAN+U single point, 2 runs (28 atoms, 24 k-points, spin-polarised): 26 to 27 s each on 16 vCPUs (Intel Xeon).", "UppASD, classical Heisenberg Monte Carlo temperature scan with the model's ground state and spin waves (4 spins and 40 couplings per cell, supercells of some thousands of spins): 19 s on 16 vCPUs (Intel Xeon).", "Together these used 82 vCPU-minutes."]}}